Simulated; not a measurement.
{"formula": "Li3LaCe2S6", "space_group": "C2/m", "property": "magnetic ground state among collinear orders", "method": {"name": "r²SCAN", "program": "dft", "known_error": "On compounds of Ce, Yb and the actinides in our tests, it told rightly whether a magnet has a net moment or is an antiferromagnet in 29 of 41, and gave moments to 30 of 43 that have no magnetic order. Its competing phases and elements may have used any of our builds. Put on one zero, their energies agreed within 0.13 meV per atom in nine of ten, but about one magnetic run in fifty ended in another state."}, "notes": ["The moments are spins alone, and a site's is that within a sphere whose radius is about 0.4 of its atom's shortest bond.", "r²SCAN leaves the 4f electron of trivalent Ce at the Fermi level, which can make an insulator a metal. A partly filled 4f shell has several states in r²SCAN, and a calculation can end in one that is up to 0.1 eV per atom above the lowest.", "Beside the open 4f shell of trivalent Ce, Eu or Yb, the gap in r²SCAN usually opens at the 4f levels, and was 4 to 8 times too narrow in our tests on five oxides.", "The moment on Ce is the spin alone, without the orbital moment, which opposes the spin and is usually larger."], "caution": "Some of these results are doubtful; see the notes after them.", "structure": {"cell": {"a": 7.139, "b": 12.377, "c": 6.638, "beta": 110.92}, "sites": [["Li", "2a", 0, 0, 0], ["Li", "4g", 0, 0.3281, 0], ["La", "2d", 0, 0.5, 0.5], ["Ce", "4h", 0, 0.1663, 0.5], ["S", "4i", 0.2483, 0, 0.7562], ["S", "8j", 0.2468, 0.1684, 0.2442]], "relaxed_in": "r²SCAN", "starting_structure": "a calculated one from the Alexandria database"}, "values": {"magnetic_order": "ferromagnetic", "kind_of_order_is_decided_in_this_method": false, "net_moment_μB_per_formula_unit": 2.0, "magnetisation_T": 0.085, "site_moments_μB": {"Ce": 0.99}, "list_of_orders": [{"order": "spins opposed in all of the Ce–Ce pairs at 4.12 Å and half at 6.64 Å", "energy_meV_per_magnetic_atom": -0.1}, {"order": "parallel spins", "energy_meV_per_magnetic_atom": 0}, {"order": "spins opposed in none of the Ce–Ce pairs at 4.12 Å and all at 6.64 Å", "energy_meV_per_magnetic_atom": 0.0}, {"order": "spins opposed in 1/3 of the Ce–Ce pairs at 4.12 Å and 1/4 at 6.64 Å", "energy_meV_per_magnetic_atom": 0.2}]}, "ground_state": {"method": "r²SCAN", "program": "dft", "energy_above_hull_meV_per_atom": 48}, "notes_on_the_results": {"notes": ["By their coarse meshes of k-points, the list's energies can be several meV off.", "The lowest orders that were compared lie within 1 meV per magnetic atom of each other, so in this method the crystal would order only below about 10 K, if at all, unless other pairs of spins couple more strongly.", "The magnetic order is undecided, since the lowest states are too close to rank with confidence. One of them has opposed spins and no net moment, and the values are for another.", "This is the lowest state found from 13 collinear starts. The list's distances and energies, per Ce, are from rougher runs with fewer k-points, on the structure relaxed from parallel spins. The differences below zero are too small for those runs to tell, and the lowest had no final run. The gap depends on the order: in r²SCAN and on the same k-points, another state, with opposed spins and no net moment, has a gap that is 0.11 eV wider. The list leaves out further states, from +0.2 up."]}}